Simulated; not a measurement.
{"formula": "Mg2CdS3", "space_group": "Fdd2", "property": "point defect", "of": {"defect": "Mg on Cd's site"}, "method": {"name": "HSE06 supercell at one k-point, with the atoms held where r²SCAN left them after a search in PBEsol, and corrected for its size", "program": "VASP 6.6.1, with our DFT code for the band gap and the permittivities, and pydefect 0.10.1 for the correction", "known_error": "This sort of defect wasn't checked systematically, but donors' levels deeper than 0.1 eV were 0.3 eV from measured ones on average, and anion vacancies' 0.5 eV; it binds localised holes less deeply than our study in r²SCAN, by up to 2 eV in the widest gaps."}, "notes": ["Charges from +2 to −2 were calculated, in a supercell of 72 atoms whose images lie 11.5 Å apart. There, at one mean-value k-point, away from Γ, VASP relaxed 17 defect structures with PBEsol, and then, with r²SCAN, the best at each charge that the defect held. A relaxation stops, often at its first step in the second functional, once it is predicted to gain under 4 meV more in the first or 8 meV in the second, and that gain is counted. One that runs out of steps may have up to 50 meV left. The size correction (after Kumagai and Oba) uses a static permittivity of 7.0 to 7.1 by axis.", "An electron that might trap itself beside it wasn't sought. This Mg has no valence electron left to give once the defect's charge is 0, so at +2 the further holes are on the host's atoms. Only the nearest neighbours are listed, so longer bonds may be left out.", "The remaining notes are on the crystal's structure and ground state.", "The gap in r²SCAN is typically 20 to 30% too narrow, by our tests."], "caution": "Some of these results are doubtful; see the notes after them.", "structure": {"cell": {"a": 8.102, "b": 24.308, "c": 11.464}, "sites": [["Mg", "8a", 0, 0, 0], ["Mg", "8a", 0, 0, 0.4994], ["Mg", "16b", 0.0008, 0.166, 0.4989], ["Cd", "16b", 0.0007, 0.3319, 0.4992], ["S", "16b", 0.0003, 0.2464, 0.3703], ["S", "16b", 0.0077, 0.0814, 0.8751], ["S", "16b", 0.0073, 0.4171, 0.8775]], "relaxed_in": "r²SCAN", "starting_structure": "a calculated one from the Alexandria database"}, "values": {"host_band_gap_eV": 3.57, "stable_charges": [2, 0], "transition_levels": [{"charges": "+2/0", "above_valence_band_eV": 0.07, "below_conduction_band_eV": 3.5}]}, "ground_state": {"method": "r²SCAN", "program": "our DFT code", "energy_above_hull_meV_per_atom": 21, "magnetic_order": "none"}, "notes_on_the_results": {"notes": ["VASP then ran HSE06 on three of the defect's structures and on the perfect cell, with the atoms held. Those are the states that were stable in r²SCAN or might become so, and the hybrid hasn't tested any other charge. The valence-band top is the perfect cell's highest level, moved by r²SCAN's step from its k-point to the true top, and the gap of 3.6 eV is HSE06's by our DFT code.", "As the Fermi level rises through the gap, the defect's charge goes from +2 to 0. (+2/0) lies 0.07 eV above the valence-band top and 3.50 eV below the conduction-band bottom. It takes more than one electron at once (negative U), and there the charge +1 lies 0.49 eV higher. No negative state was found to be stable in the gap.", "Counting from the valence-band top, the study from r²SCAN's energies, in the same gap, has (+1/0) at 0.07 eV. That study's energy at a charge of +1 isn't plain r²SCAN's, whose self-interaction tends to spread a carrier. The trapped hole's energy is taken from its orbital, as calculated in the same structure without that carrier.", "At a charge of 0, it has 4 S at 2.45 Å, where Cd had 4 S at 2.55 Å. At a charge of +2, it has 4 S at 2.36 to 2.49 Å, where Cd had 4 S at 2.55 Å, and lies 0.5 Å off the site, and 2 S atoms have moved 1.0 to 1.1 Å off their sites, and two S have formed a bond of 2.13 Å.", "That near the valence-band top, and at so high a charge, (+2/0) may not lie in the gap at all, given the error of the correction for the cell's size.", "HSE06 often makes so wide a gap too narrow, by a few tenths of an eV or, in the widest, by over 2 eV, so levels may lie further from one edge or both than is given, and one just inside the true gap may be missed."]}, "run_times": {"this_property": ["Our DFT code, r²SCAN single point (24 atoms, 25 k-points): 18 s on 4 vCPUs (Intel Xeon 6975P-C).", "Our DFT code, HSE06 single point (24 atoms, 15 k-points): 1.9 min on 16 vCPUs (Intel Xeon).", "Our DFT code, r²SCAN single point with band energies (24 atoms, 32 k-points, bands at 4 k-points): 29 s on 4 vCPUs (Intel Xeon 6975P-C).", "Our DFT code, r²SCAN DFPT Γ-point phonons, permittivity and Born charges with their ground state (24 atoms, 25 k-points, further k-points of its own for the field's response): 98 s on 16 vCPUs (AMD EPYC).", "pydefect, finite-size charge corrections, 19 runs: 2 to 7 s each on 4 vCPUs (AMD EPYC), summing to 52 s.", "Its runs, timed or not, include those on the perfect crystal, and the semilocal search for the defect's structures."]}}